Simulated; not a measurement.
{"formula": "W4Cr2Al3C3", "space_group": "C2/c", "property": "Bader charges", "method": {"name": "r²SCAN, with Bader's analysis of the density", "program": "our DFT code", "known_error": "In our tests on over 100 crystals, our DFT code's and VASP's mean charges of an element differed by 0.01 e in the median, and by about 0.3 e at most, in perchlorates, where our DFT code's match a calculation with all the electrons."}, "notes": ["A Bader charge is not an oxidation state: in a salt it's usually smaller, and in an alloy it also counts how the atoms share the space.", "Our own script averages the atoms' charges, and gives any maximum of the density on a bond between two like atoms of a non-metal or metalloid to those atoms.", "Electrons between the atoms, as in an electride, count as an atom's unless the density has a maximum there.", "The values leave out spin–orbit coupling.", "The remaining notes are on the crystal's structure and ground state.", "r²SCAN puts the magnetic metals Cr, Fe and Co too low in energy beside many of their compounds, so one that has been made can seem unstable, most of all where that element is among its competing phases.", "r²SCAN can give a metal moments that are too large, or that the real one lacks, and can choose the wrong order."], "values": {"mean_charges_e": {"W": 0.29, "Cr": 0.68, "Al": 0.75, "C": -1.6}, "mean_basin_volumes_Å3": {"W": 17.0, "Cr": 11.0, "Al": 11.8, "C": 9.3}}, "structure": {"cell": {"a": 8.869, "b": 5.112, "c": 13.846, "beta": 102.54}, "sites": [["W", "8f", 0.1129, 0.0854, 0.0884], ["W", "8f", 0.221, 0.0836, 0.4115], ["Cr", "8f", 0.0525, 0.4166, 0.9085], ["Al", "4e", 0, 0.9154, 0.25], ["Al", "8f", 0.1652, 0.4193, 0.2502], ["C", "4c", 0.25, 0.25, 0], ["C", "8f", 0.0808, 0.2576, 0.5001]], "relaxed_in": "r²SCAN", "starting_structure": "a calculated one from the Open Quantum Materials Database"}, "ground_state": {"method": "r²SCAN", "program": "our DFT code", "energy_above_hull_meV_per_atom": 134, "magnetic_order": "ferromagnetic"}, "run_times": {"this_property": ["Our DFT code, r²SCAN single point with Bader charges (24 atoms, 300 k-points, spin-polarised): 2.2 min on 16 vCPUs (Intel Xeon)."]}}